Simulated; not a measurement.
{"formula": "Gd2NiCuIn", "space_group": "Amm2", "property": "magnetic ground state among collinear orders", "method": {"name": "r²SCAN", "program": "dft", "known_error": "On compounds whose moments are Gd's in our tests, it told rightly whether a magnet has a net moment or is an antiferromagnet in 74 of 88, and gave a net moment to 14 of the 68 antiferromagnets. Its competing phases and elements may have used any of our builds. Put on one zero, their energies agreed within 0.13 meV per atom in nine of ten, but about one magnetic run in fifty ended in another state."}, "notes": ["The moments are spins alone, and a site's is that within a sphere whose radius is about 0.4 of its atom's shortest bond.", "A label such as Gd1 counts that element's sites, in the structure's order.", "r²SCAN can choose the wrong magnetic order in a metal."], "caution": "Some of these results are doubtful; see the notes after them.", "structure": {"cell": {"a": 3.725, "b": 4.002, "c": 14.26}, "sites": [["Gd", "2a", 0, 0, 0], ["Gd", "2a", 0, 0, 0.2704], ["Ni", "2b", 0.5, 0, 0.4345], ["Cu", "2b", 0.5, 0, 0.836], ["In", "2b", 0.5, 0, 0.6326]], "relaxed_in": "r²SCAN", "starting_structure": "a calculated one from the Open Quantum Materials Database"}, "values": {"magnetic_order": "antiferromagnetic", "kind_of_order_is_decided_in_this_method": true, "net_moment_μB_per_formula_unit": 0.0, "site_moments_μB": {"Gd1": [7.11, -7.11], "Gd2": [7.14, -7.14]}, "list_of_orders": [{"order": "the ground state's order (spins opposed in all of the Gd1–Gd1 pairs at 3.73 Å, all of the Gd1–Gd2 pairs at 3.79 Å and none at 3.87 Å)", "energy_meV_per_magnetic_atom": -9.0}, {"order": "parallel spins", "energy_meV_per_magnetic_atom": 0}, {"order": "spins opposed in none of the Gd1–Gd1 pairs at 3.73 Å, all of the Gd1–Gd2 pairs at 3.79 Å and none at 3.87 Å", "energy_meV_per_magnetic_atom": 4.4}]}, "ground_state": {"method": "r²SCAN", "program": "dft", "energy_above_hull_meV_per_atom": 0}, "notes_on_the_results": {"notes": ["By their coarse meshes of k-points, the list's energies can be several meV off.", "Spins are opposed in all of the Gd1–Gd1 pairs at 3.73 Å and in all of the Gd2–Gd2 pairs at 3.73 Å. The spins form alternating (120) layers, 1.8 Å apart.", "This is the lowest state found from 12 collinear starts. The list's distances and energies, per Gd, are from rougher runs with fewer k-points, on the structure relaxed from parallel spins. With the two compared states relaxed and with the full k-points, this state lies 9.5 meV per Gd below parallel spins. The list leaves out further states, from +4.7 up."]}}